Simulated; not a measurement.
{"material": "amorphous SiO₂/largely crystalline HfO₂ with an oxide layer of 75% Ce and 25% Al", "family": "dipole layers between amorphous silica and largely crystalline hafnia", "design": {"dopant": "Al", "codopant": "Ce", "share": 75}, "added_cations_1e14_per_cm2": {"Al": 1.81, "Ce": 5.44}, "method": "Learned potentials made this structure. NEP89 quenched the two films, and PET-MAD relaxed them, and then, with every mass set to 25 u, melted the middle of the stack at 5000 K, held it at 3200 K for 4.5 ps, cooled it to 1400 K in 9 ps and then to 100 K, and relaxed it. r²SCAN at 500 eV (PAW, Γ point, dipole correction) then relaxed it for up to 12 steps, towards 0.12 eV/Å. Atoms tagged 0 stayed where the potentials put them, and those tagged 2 moved as one body. The undoped stacks' and crystalline oxides' values were calculated beforehand in the DFT code, with the same PAW files. A threshold shift is the vacuum step of a blank, which is the same stack with a layer of HfO₂, less this stack's.", "check_against_measurements": "This method missed its check: for six elements, differences between mean shifts were 0.32 V off, where 0.25 was allowed and predicting no change gives 0.44. That supports a large change's direction, and not its size. The other quantities are unchecked. Measured with Al alone, in other stacks: +40 mV for each 10¹⁴/cm² (Suarez-Segovia et al., IEEE Electron Device Letters), and +0.12 V for 0.56 nm of its oxide (Zheng et al., IEEE Transactions on Electron Devices, 2022). No measured shift was compared for Ce.", "limits": "There is no silicon channel, gate metal or fixed charge, and the layer was put at the interface by hand. The potentials have no explicit long-range electrostatics. PET-MAD's energies favour large dipoles more than r²SCAN's do, so it probably exaggerates differences between layers. The slab's free faces can set its gap. The melt's height is fixed by an assumed volume for each oxide, which the added thickness mostly repeats.", "note": "This is one small glass. Its step scatters from glass to glass by 0.6 to 1.2 V, depending on the layer, so only the mean of many is a prediction. A state's shares are as the DFT code divides it among the atoms, and another division would give other shares.", "zero_of_the_shifts": "The blank only adds HfO₂ to HfO₂, which should shift nothing, yet its vacuum step lies 0.26 ± 0.05 V from that of the stack with no layer, for an unknown cause. So the zero of these shifts is unsure by about that much, and those from the blank were mostly more negative than the measured ones.", "threshold_shift_of_all_cells_V": {"mean": -0.369, "standard_error": 0.062, "cells": 121, "mean_from_the_stack_with_no_layer": -0.102}, "r2SCAN": {"vacuum_step_hafnia_less_silica_eV": -0.287, "slab_gap_eV": 1.337, "highest_filled_state_shares": {"O": 0.95, "Si": 0.0, "Hf": 0.05, "Ce": 0.0, "Al": 0.0}, "lowest_empty_state_shares": {"O": 0.04, "Si": 0.0, "Hf": 0.0, "Ce": 0.96, "Al": 0.0}, "threshold_shift_V": -0.26, "largest_force_left_eV_per_angstrom": 0.115, "dopants": {"Al": {"effective_coordination_number": 4.4, "oxygen_bond_angstrom": 1.808, "share_of_its_oxygens_on_Si": 0.44, "share_of_its_oxygens_on_Hf": 0.56}, "Ce": {"effective_coordination_number": 4.6, "oxygen_bond_angstrom": 2.194, "share_of_its_oxygens_on_Si": 0.48, "share_of_its_oxygens_on_Hf": 0.52}}, "Si_O_Si_bridges": 39, "oxygens_on_one_Si": 18, "O_O_bonds": 0}, "structure_from_the_learned_potentials": {"cell_angstrom": [10.5, 10.5, 29.0], "elements": "O O Si Si O O O O O Si O O O Si Si Si O O Si O Si O O Si O Si O Si O O O O O O O Si Si O Si O Si Si Si O O O Si Si O Si O O O O Si O O Si O O O O O O Si O O O O O Si O Hf O O O O Hf Hf Hf O O O O O Hf O Hf O Hf O O O O Hf Hf O O Hf O O O Hf Hf Hf O O O O Hf O O Hf O O Hf Hf O O O O O O O O Hf O Hf O O O O Hf O O O Hf Hf O Hf O O Hf O Ce O Ce Ce O O O O Ce Ce O Al O O O O Ce Al O O O O O", "tags": "01011100010100111110101100111011011000000010000101000001101110110101001122121222111121212111222212121112122211222112112212211112111212212221121211111111111111111111111", "positions_angstrom": [[4.548, 9.423, 6.089], [9.678, 3.584, 9.206], [1.286, 8.733, 8.698], [1.591, 1.888, 9.72], [9.956, 1.706, 14.764], [3.038, 0.984, 10.084], [8.358, 1.677, 8.259], [8.595, 7.397, 7.552], [8.01, 4.345, 7.364], [4.612, 6.467, 10.076], [7.079, 8.586, 5.599], [9.082, 8.522, 9.983], [4.397, 6.359, 8.476], [4.321, 5.8, 6.979], [5.143, 8.626, 11.918], [2.549, 9.238, 16.306], [0.228, 9.033, 12.352], [7.826, 4.188, 11.155], [9.286, 4.526, 10.474], [0.946, 1.65, 8.241], [9.384, 7.28, 8.986], [2.76, 8.645, 8.01], [5.866, 1.148, 9.474], [2.342, 4.806, 15.265], [8.089, 6.135, 5.373], [7.242, 4.876, 6.02], [1.883, 9.269, 14.846], [4.381, 1.78, 9.539], [5.756, 4.739, 12.72], [6.336, 0.711, 5.117], [5.025, 7.51, 13.06], [10.384, 4.379, 11.615], [6.229, 2.314, 7.156], [4.321, 9.974, 12.295], [6.042, 6.164, 15.213], [0.662, 1.818, 6.63], [0.393, 9.435, 6.023], [3.767, 2.085, 8.091], [6.037, 2.273, 5.559], [2.039, 2.406, 6.054], [8.977, 3.139, 7.828], [6.831, 1.205, 8.157], [9.984, 9.436, 10.969], [0.237, 0.528, 5.724], [6.647, 10.227, 7.536], [4.456, 2.57, 5.418], [3.451, 2.866, 6.673], [7.627, 10.208, 12.377], [1.895, 8.942, 5.581], [3.204, 3.91, 10.92], [9.952, 2.892, 6.545], [6.951, 3.549, 5.047], [3.434, 4.455, 6.956], [9.718, 8.455, 5.43], [8.378, 7.651, 5.965], [4.605, 3.094, 10.474], [2.099, 3.447, 9.803], [3.227, 8.516, 6.436], [8.892, 0.086, 11.371], [2.905, 3.24, 12.341], [0.759, 1.483, 11.025], [3.613, 6.975, 6.109], [3.518, 5.489, 10.797], [4.387, 8.002, 10.576], [6.135, 9.835, 6.038], [9.0, 5.968, 9.793], [0.512, 7.299, 8.874], [8.302, 9.349, 13.602], [0.296, 9.447, 7.636], [5.799, 5.492, 6.413], [6.922, 5.403, 11.77], [0.992, 9.554, 10.081], [1.335, 0.239, 22.423], [5.17, 8.993, 21.944], [6.555, 7.252, 20.358], [10.467, 0.243, 23.896], [1.091, 7.482, 20.337], [9.172, 1.988, 23.524], [1.334, 7.239, 22.422], [9.172, 8.987, 23.526], [6.252, 0.28, 20.243], [9.5, 6.955, 18.325], [8.889, 9.624, 19.485], [6.968, 8.534, 15.69], [5.215, 7.242, 23.902], [6.796, 4.498, 16.432], [8.027, 0.238, 23.952], [2.043, 3.972, 18.483], [2.447, 1.989, 22.14], [5.684, 7.644, 16.801], [1.626, 5.9, 18.186], [9.785, 7.813, 15.298], [10.468, 7.242, 23.897], [8.027, 3.739, 23.95], [3.92, 8.988, 23.527], [6.584, 7.239, 22.428], [8.063, 3.04, 16.481], [10.42, 5.495, 21.939], [10.488, 1.847, 19.857], [7.695, 1.989, 22.14], [2.919, 3.885, 16.551], [5.583, 3.601, 17.93], [7.978, 7.275, 14.553], [1.335, 3.739, 22.423], [5.252, 8.91, 19.851], [8.026, 7.238, 23.953], [5.216, 0.241, 23.901], [7.696, 5.49, 22.139], [5.698, 3.328, 15.152], [5.484, 2.123, 19.558], [7.698, 8.988, 22.14], [5.216, 3.741, 23.902], [3.919, 5.488, 23.528], [3.824, 8.232, 16.456], [7.748, 6.404, 12.724], [3.92, 1.988, 23.529], [9.787, 2.27, 16.699], [4.288, 7.18, 19.144], [10.42, 8.993, 21.94], [5.169, 5.494, 21.945], [6.428, 3.754, 20.331], [10.467, 3.74, 23.895], [2.774, 3.74, 23.95], [1.442, 8.711, 17.414], [3.585, 1.922, 18.916], [5.402, 5.402, 19.584], [6.329, 6.007, 17.826], [6.584, 0.238, 22.429], [3.648, 4.56, 19.524], [1.069, 1.834, 18.093], [6.866, 1.076, 12.787], [2.775, 0.239, 23.951], [2.32, 7.64, 18.857], [10.42, 1.994, 21.938], [2.448, 8.989, 22.136], [0.07, 4.107, 17.228], [9.171, 5.489, 23.525], [6.583, 3.739, 22.428], [5.168, 1.994, 21.944], [10.343, 6.077, 16.716], [6.376, 8.968, 18.189], [2.774, 7.239, 23.95], [7.799, 0.06, 18.105], [2.447, 5.489, 22.138], [2.239, 10.133, 12.23], [1.428, 0.864, 13.516], [9.257, 7.743, 20.125], [10.194, 9.882, 14.76], [6.054, 1.129, 17.812], [6.641, 9.149, 11.615], [1.278, 3.799, 14.558], [6.123, 6.087, 10.513], [0.538, 2.784, 12.968], [4.428, 2.047, 16.505], [1.497, 6.117, 15.618], [4.974, 5.95, 13.814], [1.282, 0.379, 20.2], [9.158, 0.144, 16.666], [8.85, 1.769, 18.724], [2.916, 0.227, 16.929], [5.231, 2.435, 13.156], [2.439, 0.523, 18.733], [0.994, 3.544, 20.195], [3.559, 5.176, 14.314], [4.18, 1.355, 14.502], [3.416, 9.563, 19.305], [8.501, 5.673, 15.816]]}, "structure_after_r2SCAN": {"cell_angstrom": [10.5, 10.5, 29.0], "elements": "O O Si Si O O O O O Si O O O Si Si Si O O Si O Si O O Si O Si O Si O O O O O O O Si Si O Si O Si Si Si O O O Si Si O Si O O O O Si O O Si O O O O O O Si O O O O O Si O Hf O O O O Hf Hf Hf O O O O O Hf O Hf O Hf O O O O Hf Hf O O Hf O O O Hf Hf Hf O O O O Hf O O Hf O O Hf Hf O O O O O O O O Hf O Hf O O O O Hf O O O Hf Hf O Hf O O Hf O Ce O Ce Ce O O O O Ce Ce O Al O O O O Ce Al O O O O O", "tags": "01011100010100111110101100111011011000000010000101000001101110110101001122121222111121212111222212121112122211222112112212211112111212212221121211111111111111111111111", "positions_angstrom": [[4.548, 9.423, 6.089], [9.615, 3.618, 9.23], [1.286, 8.733, 8.698], [1.578, 1.899, 9.728], [9.708, 1.951, 14.676], [3.024, 1.039, 10.111], [8.358, 1.677, 8.259], [8.595, 7.397, 7.552], [8.01, 4.345, 7.364], [4.576, 6.513, 10.061], [7.079, 8.586, 5.599], [9.093, 8.591, 9.964], [4.397, 6.359, 8.476], [4.321, 5.8, 6.979], [5.054, 8.748, 11.8], [2.286, 9.554, 16.186], [0.106, 9.282, 12.366], [7.797, 4.288, 11.219], [9.218, 4.624, 10.449], [0.946, 1.65, 8.241], [9.379, 7.334, 8.983], [2.76, 8.645, 8.01], [5.857, 1.183, 9.473], [2.076, 5.133, 15.154], [8.089, 6.135, 5.373], [7.242, 4.876, 6.02], [1.694, 9.505, 14.689], [4.371, 1.812, 9.545], [5.656, 4.892, 12.721], [6.336, 0.711, 5.117], [5.022, 7.656, 12.971], [10.377, 4.58, 11.539], [6.229, 2.314, 7.156], [4.203, 10.059, 12.221], [5.768, 6.43, 15.19], [0.662, 1.818, 6.63], [0.393, 9.435, 6.023], [3.767, 2.085, 8.091], [6.037, 2.273, 5.559], [2.039, 2.406, 6.054], [8.977, 3.139, 7.828], [6.831, 1.205, 8.157], [9.96, 9.586, 10.909], [0.237, 0.528, 5.724], [6.647, 10.227, 7.536], [4.456, 2.57, 5.418], [3.451, 2.866, 6.673], [7.504, 10.357, 12.193], [1.895, 8.942, 5.581], [3.161, 3.964, 10.898], [9.952, 2.892, 6.545], [6.951, 3.549, 5.047], [3.434, 4.455, 6.956], [9.718, 8.455, 5.43], [8.378, 7.651, 5.965], [4.571, 3.157, 10.452], [2.05, 3.472, 9.806], [3.227, 8.516, 6.436], [8.796, 0.209, 11.224], [2.868, 3.318, 12.333], [0.7, 1.503, 11.008], [3.613, 6.975, 6.109], [3.474, 5.544, 10.784], [4.312, 8.056, 10.499], [6.135, 9.835, 6.038], [8.903, 6.038, 9.757], [0.512, 7.299, 8.874], [8.099, 9.546, 13.488], [0.296, 9.447, 7.636], [5.799, 5.492, 6.413], [6.865, 5.515, 11.786], [0.997, 9.574, 10.079], [0.893, 0.645, 22.339], [4.728, 9.399, 21.859], [6.107, 7.661, 20.28], [10.024, 0.648, 23.811], [0.675, 7.882, 20.237], [8.73, 2.394, 23.439], [0.892, 7.645, 22.337], [8.73, 9.393, 23.441], [5.818, 0.677, 20.161], [9.174, 7.405, 18.216], [8.499, 10.037, 19.415], [6.73, 8.818, 15.653], [4.773, 7.648, 23.818], [6.471, 4.8, 16.402], [7.584, 0.644, 23.867], [1.677, 4.332, 18.39], [2.005, 2.395, 22.055], [5.419, 7.967, 16.766], [1.259, 6.269, 18.103], [9.521, 8.108, 15.237], [10.025, 7.648, 23.812], [7.584, 4.145, 23.866], [3.477, 9.393, 23.442], [6.141, 7.645, 22.344], [7.75, 3.345, 16.292], [9.977, 5.9, 21.854], [10.086, 2.242, 19.778], [7.252, 2.395, 22.055], [2.626, 4.253, 16.472], [5.238, 3.874, 17.8], [7.712, 7.537, 14.505], [0.892, 4.145, 22.338], [4.845, 9.326, 19.763], [7.584, 7.644, 23.868], [4.773, 0.647, 23.816], [7.253, 5.896, 22.054], [5.352, 3.633, 15.098], [5.091, 2.521, 19.466], [7.255, 9.394, 22.055], [4.773, 4.147, 23.818], [3.476, 5.894, 23.444], [3.615, 8.648, 16.342], [7.67, 6.542, 12.72], [3.477, 2.394, 23.444], [9.479, 2.618, 16.593], [3.893, 7.574, 19.027], [9.978, 9.399, 21.855], [4.726, 5.9, 21.86], [6.017, 4.158, 20.241], [10.024, 4.146, 23.81], [2.332, 4.146, 23.866], [1.122, 8.97, 17.207], [3.207, 2.284, 18.786], [5.008, 5.841, 19.578], [6.014, 6.319, 17.818], [6.142, 0.644, 22.344], [3.295, 4.923, 19.407], [0.701, 2.202, 18.008], [6.75, 1.229, 12.596], [2.332, 0.644, 23.866], [1.929, 8.023, 18.776], [9.977, 2.4, 21.853], [2.006, 9.395, 22.051], [-0.248, 4.457, 17.102], [8.729, 5.895, 23.44], [6.141, 4.145, 22.344], [4.726, 2.4, 21.86], [10.072, 6.457, 16.639], [6.038, 9.326, 18.136], [2.331, 7.644, 23.865], [7.45, 0.424, 17.994], [2.005, 5.895, 22.053], [2.129, 10.296, 12.412], [1.315, 1.168, 13.586], [8.878, 8.132, 20.037], [9.91, 10.172, 14.737], [5.68, 1.456, 17.717], [6.528, 9.297, 11.427], [1.058, 4.08, 14.45], [6.087, 6.149, 10.497], [0.395, 2.967, 12.89], [4.075, 2.366, 16.425], [1.201, 6.425, 15.494], [4.796, 6.117, 13.749], [0.882, 0.782, 20.11], [8.851, 0.463, 16.581], [8.481, 2.151, 18.588], [2.491, 0.572, 16.811], [5.15, 2.589, 13.135], [2.027, 0.913, 18.632], [0.592, 3.937, 20.088], [3.28, 5.523, 14.185], [4.113, 1.458, 14.428], [2.992, 9.944, 19.187], [8.212, 5.999, 15.804]]}, "run_times": ["melt and quench of 2 cells with the learned potential PET-MAD, 64 runs (167 atoms): 2,063 to 5,557 s each on 4 vCPUs (AMD EPYC, Intel Xeon).", "r²SCAN relaxation, 128 runs (167 atoms): 404 to 10,695 s each on 16 vCPUs (AMD EPYC, Intel Xeon).", "HSE06 single point, 3 runs (167 atoms): 471 to 1,102 s each on 16 vCPUs (AMD EPYC, Intel Xeon)."]}